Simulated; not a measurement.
{"material": "amorphous La₄₉Hf₃₂Al₁₉ oxide", "family": "amorphous high-κ oxides", "design": {"base": "La", "second": "Al", "second_percent": 19, "third": "Hf", "third_percent": 32, "fourth": null, "fourth_percent": 0, "nitrogen": 0}, "nominal_atomic_percent": {"Al": 7.14, "Hf": 12.03, "La": 18.42, "O": 62.41}, "method": "One cell of this glass, which learned potentials quenched from the melt and DFT then relaxed. One cell's values scatter about the glass's. Springs kept the hot anions from pairing. So fast a quench leaves more disorder than a real glass has, and the composition may really crystallise or unmix. VASP then calculated the cells in r²SCAN+rVV10 at one k-point, without spin. A cell counts as relaxed if no force is over 0.15 eV/Å. A learned potential proposes how the ions follow a strain or a field, and directions in which it slides are pinned. That can leave one cell's modulus a fifth too high. The moduli are Voigt's averages, an upper bound. Neighbours are counted within 1.32 times the cation's usual distance to its three nearest anions, and their means are over the cations. The mean bond length averages each kind of bond's median. The formation energy is from the elements' crystals and molecules, whose runs had their own cutoff and k-meshes, with no correction. The electrons' responses are plain r²SCAN's. The spectrum is of independent electrons on a finer mesh, with the empty bands raised by HSE06's shift. Tauc's line is fitted where α is 30,000 to 200,000 per cm, and no gap is given where it ends well below the cells' lowest transitions. The index is at 633 nm, from ε∞ in a finite field, with that spectrum's dispersion.", "check_against_measurements": {"summary": "Against measurements on dense films and bulk glasses of oxides and oxynitrides, this method's mean error, and its root-mean-square error in a change, were: density 1% low and 5% (45 cases); Young's modulus 18% low and 21% (29 cases); index 1% high and 3% (34 cases); dielectric constant κ 3% low and 37% (76 cases); Tauc gap 13% low and 23% (31 cases, and 1 with no value). Over amorphous materials of all sorts, they were 1% high and 2% for 50 bond lengths, and 1% high and 13% for 53 coordination numbers. No formation energy or thermal conductivity was compared.", "properties": {"density": {"bar": "met", "least_change_taken_as_resolved": "12%"}, "Young's modulus": {"bar": "missed, with an error in a change of 21% (23% among films), against a bar of 11% and 64% for predicting no change", "least_change_taken_as_resolved": "26%"}, "refractive index": {"bar": "missed, with an error in a change of 4.1% among films, against a bar of 3.5% and 19% for predicting no change", "least_change_taken_as_resolved": "7%"}, "dielectric constant κ": {"bar": "missed, with an error in a change of 37% (45% among films), against a bar of 15% and 90% for predicting no change", "least_change_taken_as_resolved": "57%"}, "Tauc gap": {"bar": "missed, with an error in a change of 23%, against a bar of 9% and 39% for predicting no change", "least_change_taken_as_resolved": "26%"}, "mean bond length": {"bar": "missed, with an error in a change of 2.7% among films, against a bar of 2% and 22% for predicting no change", "least_change_taken_as_resolved": "4%"}, "mean coordination number": {"bar": "missed, with an error in a change of 13% (15% among films), against a bar of 10% and 69% for predicting no change", "least_change_taken_as_resolved": "17%"}}}, "known_limit": "In the comparison with measurements, five of nine films with much La or Zr had a calculated κ of 1.6 to 1.8 times the measured one, though two of LaLuO₃ had a third too little. So a rise in κ that comes from adding either may not be real.", "atoms_in_the_cell": {"Al": 8, "Hf": 12, "La": 18, "O": 63}, "density_g_per_cm3": 6.633, "youngs_modulus_gpa": 101.008, "mean_coordination": 6.026, "mean_bond_length_angstrom": 2.27, "formation_energy_ev_per_atom": -3.649, "static_dielectric_constant": 18.678, "refractive_index": 1.983, "tauc_gap_ev": 5.63, "bulk_modulus_gpa": 91.39, "shear_modulus_gpa": 38.383, "electronic_dielectric_constant": 3.83, "hse06_gap_between_levels_at_gamma_ev": 5.269, "failures": [], "structure_from_the_learned_potential": {"cubic_cell_side_angstrom": 11.382, "positions_angstrom": {"Al": [[7.799, 7.842, 10.131], [1.769, 10.884, 4.711], [6.387, 1.991, 6.05], [7.157, 8.941, 7.409], [8.709, 9.579, 5.129], [3.966, 1.023, 1.399], [3.496, 7.234, 3.431], [0.683, 3.655, 10.884]], "Hf": [[9.292, 1.424, 4.53], [2.961, 9.655, 1.85], [7.428, 3.961, 3.68], [8.877, 6.378, 5.642], [10.623, 9.312, 11.344], [10.868, 4.507, 3.084], [5.679, 3.919, 8.63], [8.597, 10.997, 1.939], [1.376, 5.331, 5.534], [10.053, 1.124, 10.72], [4.127, 10.661, 7.358], [1.746, 8.502, 6.548]], "La": [[6.618, 7.727, 2.679], [4.947, 6.957, 6.345], [5.985, 10.258, 11.016], [10.637, 10.858, 7.699], [4.019, 4.142, 3.297], [0.971, 1.366, 2.168], [5.612, 10.733, 4.322], [4.86, 6.332, 11.112], [2.916, 1.474, 9.986], [7.093, 2.548, 0.593], [10.533, 6.958, 8.72], [9.483, 5.311, 0.213], [11.179, 8.581, 3.271], [1.457, 6.428, 0.898], [9.92, 3.217, 7.395], [2.758, 2.286, 6.312], [2.417, 5.103, 8.627], [2.388, 9.238, 9.927]], "O": [[6.107, 4.05, 2.16], [2.391, 3.875, 10.543], [0.918, 3.804, 6.847], [10.501, 0.045, 1.148], [1.412, 10.469, 3.032], [2.043, 7.899, 2.641], [11.304, 4.751, 9.718], [9.721, 8.103, 5.106], [0.581, 1.919, 10.901], [11.01, 7.289, 10.964], [6.789, 10.125, 1.93], [4.929, 0.928, 6.381], [4.889, 5.718, 8.39], [8.066, 1.481, 2.692], [6.693, 8.755, 9.097], [7.344, 7.303, 6.711], [8.584, 9.836, 6.875], [5.825, 3.114, 4.766], [3.957, 3.016, 8.448], [10.705, 5.463, 4.888], [6.797, 7.663, 0.22], [1.087, 6.612, 7.134], [2.736, 6.851, 10.221], [7.439, 0.784, 5.316], [4.897, 6.368, 4.162], [8.686, 3.279, 5.146], [8.147, 0.307, 0.007], [4.085, 8.912, 0.273], [9.207, 8.887, 9.941], [9.78, 1.346, 8.78], [2.509, 7.203, 5.075], [10.743, 2.452, 3.419], [1.207, 9.075, 0.593], [7.582, 5.852, 4.227], [9.231, 2.962, 11.087], [3.773, 6.112, 1.819], [4.318, 10.785, 9.353], [9.432, 5.481, 7.279], [4.444, 8.725, 3.116], [0.571, 9.84, 5.543], [3.359, 8.646, 7.71], [5.687, 9.539, 6.635], [5.171, 1.187, 0.154], [9.443, 10.724, 3.953], [1.871, 1.219, 4.552], [3.263, 4.678, 5.958], [1.541, 4.66, 3.613], [3.159, 2.451, 1.918], [7.229, 9.046, 4.387], [6.921, 2.901, 7.474], [4.143, 11.24, 2.652], [8.442, 6.271, 9.815], [11.173, 10.773, 10.053], [2.399, 0.474, 7.841], [3.139, 10.151, 5.561], [9.464, 9.071, 1.623], [10.827, 6.425, 2.258], [10.417, 1.247, 6.137], [2.702, 0.032, 0.545], [8.927, 4.319, 2.334], [0.251, 4.189, 1.118], [0.63, 8.917, 8.198], [6.033, 4.153, 10.518]]}}, "structure_relaxed_by_dft": {"cubic_cell_side_angstrom": 11.366, "positions_angstrom": {"Al": [[7.793, 7.825, 10.115], [1.763, 10.872, 4.705], [6.372, 1.986, 6.042], [7.167, 8.95, 7.416], [8.705, 9.553, 5.121], [3.968, 1.027, 1.397], [3.478, 7.224, 3.445], [0.663, 3.649, 10.858]], "Hf": [[9.282, 1.428, 4.524], [2.966, 9.642, 1.852], [7.406, 3.951, 3.676], [8.861, 6.358, 5.613], [10.614, 9.29, 11.326], [10.844, 4.499, 3.062], [5.679, 3.917, 8.611], [8.586, 10.984, 1.946], [1.362, 5.319, 5.507], [10.039, 1.115, 10.71], [4.114, 10.651, 7.356], [1.74, 8.488, 6.536]], "La": [[6.567, 7.707, 2.678], [4.982, 7.008, 6.356], [5.989, 10.267, 11.003], [10.638, 10.846, 7.693], [4.007, 4.129, 3.314], [0.98, 1.368, 2.155], [5.608, 10.719, 4.326], [4.872, 6.314, 11.087], [2.907, 1.476, 9.983], [7.098, 2.556, 0.606], [10.525, 6.931, 8.698], [9.455, 5.324, 0.206], [11.171, 8.566, 3.26], [1.474, 6.399, 0.903], [9.918, 3.216, 7.396], [2.718, 2.277, 6.315], [2.407, 5.095, 8.608], [2.394, 9.216, 9.917]], "O": [[6.087, 4.04, 2.156], [2.372, 3.888, 10.537], [0.904, 3.799, 6.848], [10.488, 0.047, 1.152], [1.412, 10.455, 3.028], [2.041, 7.884, 2.632], [11.272, 4.725, 9.672], [9.719, 8.082, 5.102], [0.583, 1.913, 10.891], [11.006, 7.266, 10.943], [6.777, 10.112, 1.936], [4.92, 0.928, 6.39], [4.877, 5.706, 8.361], [8.046, 1.49, 2.694], [6.682, 8.748, 9.1], [7.36, 7.314, 6.713], [8.589, 9.836, 6.864], [5.805, 3.095, 4.753], [3.957, 3.007, 8.443], [10.687, 5.453, 4.869], [6.827, 7.611, 0.237], [1.094, 6.588, 7.127], [2.737, 6.841, 10.202], [7.429, 0.788, 5.311], [4.869, 6.364, 4.195], [8.672, 3.284, 5.137], [8.134, 0.309, 0.014], [4.103, 8.898, 0.29], [9.197, 8.876, 9.924], [9.751, 1.335, 8.771], [2.456, 7.182, 5.048], [10.716, 2.447, 3.39], [1.203, 9.05, 0.608], [7.54, 5.854, 4.216], [9.238, 2.955, 11.075], [3.814, 6.132, 1.832], [4.313, 10.781, 9.348], [9.409, 5.471, 7.257], [4.419, 8.724, 3.154], [0.566, 9.835, 5.538], [3.363, 8.631, 7.689], [5.689, 9.536, 6.642], [5.176, 1.19, 0.154], [9.423, 10.708, 3.951], [1.878, 1.223, 4.532], [3.233, 4.618, 5.898], [1.536, 4.666, 3.568], [3.154, 2.457, 1.9], [7.219, 9.014, 4.391], [6.92, 2.909, 7.451], [4.145, 11.235, 2.651], [8.418, 6.253, 9.777], [11.183, 10.758, 10.044], [2.368, 0.445, 7.849], [3.133, 10.141, 5.555], [9.453, 9.061, 1.622], [10.808, 6.422, 2.25], [10.422, 1.249, 6.119], [2.702, 0.03, 0.553], [8.892, 4.33, 2.317], [0.23, 4.19, 1.101], [0.641, 8.897, 8.187], [6.041, 4.162, 10.495]]}}, "run_times": ["melt and quench on the learned potential PET-MAD-S 1.6 (with VASP's single points, to correct its pressure), 6 runs (96 to 101 atoms): 6,545 to 8,875 s each on 4 vCPUs (AMD EPYC).", "r²SCAN+rVV10 relaxation in VASP, 6 runs (96 to 101 atoms): 510 to 2,033 s each on 16 vCPUs (AMD EPYC, Intel Xeon).", "r²SCAN response to a field in VASP, 4 runs (101 atoms): 1,564 to 4,032 s each on 16 vCPUs (AMD EPYC, Intel Xeon).", "r²SCAN+rVV10 force constants in VASP, 4 runs (101 atoms): 1,406 to 2,608 s each on 16 vCPUs (AMD EPYC, Intel Xeon).", "r²SCAN+rVV10 elastic constants in VASP, 6 runs (96 to 101 atoms): 2,018 to 4,802 s each on 16 vCPUs (AMD EPYC).", "HSE06 levels in VASP, 4 runs (101 atoms): 333 to 442 s each on 16 vCPUs (AMD EPYC, Intel Xeon).", "r²SCAN optical spectrum in VASP, 4 runs (101 atoms): 1,280 to 1,526 s each on 16 vCPUs (AMD EPYC)."]}